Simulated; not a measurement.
{"formula": "NaY(IO3)4", "space_group": "Cc", "property": "refractive index and optical absorption", "method": {"name": "r²SCAN+rVV10 by independent particles, moved to HSE06's gap, without excitons, local fields, phonons or spin–orbit coupling", "program": "dft", "known_error": "In our tests on 54 crystals with direct gaps over 1.2 eV, it missed the refractive index measured below the gap by 3% on average, while Abbe numbers were about a quarter too high, and absorption near the edge was often only half the measured."}, "notes": ["Local fields would lower the index and the absorption most for light polarised perpendicular to its layers. In our tests on four layered semiconductors, that index less the one within the layers was 0.2 to 0.6 too high, so a large birefringence may be half the real one, and a small one many times too small or of the wrong sign. If p, d or f levels of I form a band edge, spin–orbit coupling mixes them, which can brighten a weak or forbidden transition, though not one that parity forbids, and can shrink the spread between polarisations.", "The remaining notes are on the crystal's structure and ground state.", "The gap in r²SCAN+rVV10 is typically 20 to 30% too narrow, by our tests."], "values": {"refractive_index_at_long_wavelengths": 1.99, "electronic_permittivity": 3.97, "refractive_index_at_589_nm": 2.04, "refractive_index_at_589_nm_by_polarisation": {"perpendicular to the bc plane": 2.01, "along b": 2.04, "along c": 2.09}, "birefringence_at_long_wavelengths": 0.075, "birefringence_at_589_nm": 0.082, "abbe_number": 27, "onset_of_direct_absorption_at_1_per_μm_eV": 4.75, "onset_above_band_gap_eV": 0.14, "onset_of_direct_absorption_at_10_per_μm_eV": 5.11, "direct_absorption_at_589_nm_per_μm": 0, "efficiency_of_an_ideal_solar_cell_0.5_μm_thick_by_direct_absorption_percent": 0.0}, "structure": {"cell": {"a": 31.014, "b": 5.516, "c": 12.486, "beta": 91.02}, "sites": [["Na", "4a", 0.0004, 0.231, -0.0031], ["Na", "4a", 0.0747, 0.2767, 0.4049], ["Y", "4a", 0.1635, 0.1905, 0.7986], ["Y", "4a", 0.46, 0.2882, 0.7945], ["I", "4a", 0.0445, 0.2538, 0.752], ["I", "4a", 0.1019, 0.1994, 0.0916], ["I", "4a", 0.1828, 0.2967, 0.5063], ["I", "4a", 0.242, 0.2601, 0.2014], ["I", "4a", 0.2807, 0.1792, 0.9304], ["I", "4a", 0.3436, 0.3093, 0.6593], ["I", "4a", 0.3823, 0.2465, 0.3856], ["I", "4a", 0.439, 0.1941, 0.0884], ["O", "4a", 0.0148, 0.4971, 0.8158], ["O", "4a", 0.0228, 0.0138, 0.8377], ["O", "4a", 0.0638, 0.4481, 0.0955], ["O", "4a", 0.0627, 0.0192, 0.5462], ["O", "4a", 0.0936, 0.3273, 0.83], ["O", "4a", 0.1056, 0.1048, 0.2325], ["O", "4a", 0.1463, 0.0906, 0.4331], ["O", "4a", 0.1507, 0.3327, 0.6264], ["O", "4a", 0.1616, 0.4291, 0.9476], ["O", "4a", 0.1963, 0.0579, 0.1715], ["O", "4a", 0.2146, 0.469, 0.2897], ["O", "4a", 0.2303, 0.0541, 0.8748], ["O", "4a", 0.2386, 0.4355, 0.0778], ["O", "4a", 0.2835, 0.0038, 0.5506], ["O", "4a", 0.3056, 0.4714, 0.7419], ["O", "4a", 0.3164, 0.0057, 0.8455], ["O", "4a", 0.3424, 0.5002, 0.5414], ["O", "4a", 0.3848, 0.054, 0.5044], ["O", "4a", 0.3926, 0.4381, 0.7219], ["O", "4a", 0.4076, 0.0387, 0.2921], ["O", "4a", 0.4305, 0.4279, 0.417], ["O", "4a", 0.461, 0.0914, 0.6358], ["O", "4a", 0.4708, 0.1717, 0.9691], ["O", "4a", 0.4749, 0.4021, 0.1635]], "relaxed_in": "r²SCAN+rVV10", "starting_structure": "a measured one from the Crystallography Open Database"}, "ground_state": {"method": "r²SCAN+rVV10", "program": "dft", "energy_above_hull_meV_per_atom": 0, "magnetic_order": "none"}, "notes_on_the_results": {"notes": ["Every transition is moved up by 0.93 eV, which makes the least direct gap 4.64 eV, as in HSE06. The band gap in HSE06 is 4.61 eV, and without phonons nothing is absorbed between the two.", "The transition across r²SCAN+rVV10's least direct gap, at Γ, is forbidden or nearly so: its Kane energy 2|p|²/m is under 0.01 eV. The first transition at that point whose mean Kane energy is 1 eV or more lies 0.74 eV higher.", "Some polarisation reaches 1 per μm at 4.73 eV, and at 4.82 eV all of them do, a spread of 0.09 eV. The first polarisation lies along b and the last at 11° from c, 90° apart.", "Up to 12 eV, the mean ε₂, smoothed by 0.1 eV, has a peak of 5.1 at 6.2 eV.", "Spin–orbit coupling, which is left out, narrows the band gap by 0.05 eV, but hardly changes the least direct one.", "The onsets share the error of HSE06's gap. In our tests on crystals other than halides to which it gave 4 to 6 eV, HSE06 missed 14 measured band gaps by 0.4 eV on average, nearly always too narrow, and 28 edges of absorption by as much, either way."]}, "run_times": {"this_property": ["HSE06 single point with band energies (72 atoms, 6 k-points, bands at 4 k-points): 3.4 min on 32 vCPUs (Intel Xeon).", "r²SCAN+rVV10 single point with independent-particle optics (72 atoms, 25 k-points, 563 bands, k·p interpolation between the k-points): 1.7 min on 16 vCPUs (AMD EPYC).", "r²SCAN+rVV10 single point with independent-particle optics (72 atoms, 25 k-points, 1 k-point for the optics, 146 empty bands): 1.9 min on 16 vCPUs (AMD EPYC).", "Together these used 2.8 vCPU-hours."]}}